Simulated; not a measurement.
{"formula": "Sr3GeH2", "space_group": "Cmcm", "property": "effective masses", "method": {"name": "r²SCAN+rVV10 without spin–orbit coupling or phonons, as the bare bands' conductivity masses, averaged over each edge's carriers at 300 K", "program": "The DFT code and BoltzTraP2 26.3.1", "known_error": "In our tests against HSE06 with spin–orbit coupling, r²SCAN's mean masses were 8% off for the electrons of 12 semiconductors and 13% off for the holes of nine, which were mostly too light."}, "notes": ["A carrier's mass is the harmonic mean over directions.", "The distance to the next band is the least at one k-point, among the states within 0.1 eV of the edge."], "caution": "The crystal's structure or ground state is in some doubt; see the notes after the results.", "structure": {"cell": {"a": 9.344, "b": 12.366, "c": 5.205}, "sites": [["Sr", "4c", 0, 0.1109, 0.25], ["Sr", "8g", 0.1983, 0.3785, 0.25], ["Ge", "4c", 0, 0.7091, 0.25], ["H", "8e", 0.1587, 0, 0]], "relaxed_in": "r²SCAN+rVV10", "starting_structure": "a calculated one from the Alexandria database"}, "values": {"electron_mass_mₑ": 0.28, "electron_masses_by_direction_mₑ": {"along c": 0.13, "along a": 0.62, "along b": 0.66}, "electron_density_of_states_mass_mₑ": 0.36, "effective_density_of_conduction_states_at_300_K_per_cm3": 5.4e+18, "conduction_bottom_at": "Γ", "distance_to_the_next_conduction_band_eV": 0.63, "hole_mass_mₑ": 1.1, "hole_masses_by_direction_mₑ": {"along a": 0.53, "along b": 2.1, "along c": 3.7}, "hole_density_of_states_mass_mₑ": 1.7, "effective_density_of_valence_states_at_300_K_per_cm3": 5.6e+19, "valence_top_at": "Γ", "distance_to_the_next_valence_band_eV": 0.03}, "ground_state": {"method": "r²SCAN+rVV10", "program": "dft", "energy_above_hull_meV_per_atom": 53, "magnetic_order": "none"}, "notes_on_the_results": {"notes": ["The remaining notes are on the crystal's structure and ground state.", "At its size, the gap in r²SCAN+rVV10 is typically 20 to 40% too narrow, by our tests, and can be under half the real one."]}, "run_times": {"this_property": ["r²SCAN+rVV10 single point with band energies, 6 runs (12 atoms, 80 k-points): from 9 s (bands at 173 k-points) to 20 s (bands at 320 k-points) on 16 vCPUs (Intel Xeon), summing to 91 s.", "BoltzTraP2, band interpolation and Boltzmann transport (12 atoms, 5 bands, 677 irreducible k-points): 18 s on 4 vCPUs (AMD EPYC).", "Together these used 25 vCPU-minutes."]}}